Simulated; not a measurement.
{"formula": "ScHf2Ir9", "space_group": "P4/mmm", "property": "relaxed structure and formation energy", "method": {"name": "r²SCAN", "program": "dft", "known_error": "On alloys and other crystals with few anions or none in our tests, it missed measured formation enthalpies by 0.05 eV per atom and volumes by 1.5% on average. Its competing phases and elements may have used any of our builds. Put on one zero, their energies agreed within 0.13 meV per atom in nine of ten, but about one magnetic run in fifty ended in another state."}, "notes": ["A learned potential took the relaxation's first steps, and DFT finished it. No distortion of lower symmetry was looked for, except any that an order of spins or orbitals brings, so the crystal may be unstable against one.", "The values with spin–orbit coupling rest on a further run, with no atom moved. All the others leave it out.", "The hull is built from a list of measured and predicted phases of these elements, in the same method. Most of those were relaxed by a learned potential and then loosely by DFT, which in a few left the potential's cell as it was.", "In our tests the cohesive energies of 22 transition metals missed by 0.4 eV per atom on average, and a compound carries its elements' errors in proportion.", "The states at the Fermi level are averaged over about 0.1 eV.", "A label such as Ir1 counts that element's sites, in the structure's order.", "The formation energy is relative to hcp Sc (ferromagnetic in r²SCAN, unlike the real metal; the moments lower that metal by about 40 meV per Sc atom), hcp Hf and fcc Ir.", "Our list of phases has no other structure of this formula, so none was compared."], "structure": {"cell": {"a": 3.936, "c": 11.794}, "sites": [["Sc", "1a", 0, 0, 0], ["Hf", "2g", 0, 0, 0.3321], ["Ir", "1c", 0.5, 0.5, 0], ["Ir", "2e", 0, 0.5, 0.5], ["Ir", "2h", 0.5, 0.5, 0.3332], ["Ir", "4i", 0, 0.5, 0.1663]], "relaxed_in": "r²SCAN", "before_relaxation": {"source": "a guess, made by putting other elements into another crystal's structure, and relaxing or resizing it with learned potentials", "space_group": "P4/mmm", "cell": {"a": 3.941, "c": 11.801}, "sites": [["Sc", "1a", 0, 0, 0], ["Hf", "2g", 0, 0, 0.3318], ["Ir", "1c", 0.5, 0.5, 0], ["Ir", "2e", 0, 0.5, 0.5], ["Ir", "2h", 0.5, 0.5, 0.3333], ["Ir", "4i", 0, 0.5, 0.1661]]}}, "values": {"formation_energy_eV_per_atom": -0.778, "energy_above_hull_meV_per_atom": 9, "cohesive_energy_eV_per_atom": 7.52, "band_gap_eV": 0.0, "states_at_fermi_level_per_eV_per_atom": 0.91, "unenhanced_sommerfeld_coefficient_mJ_per_K2_per_mol_of_atoms": 2.13, "density_g_per_cm3": 19.37, "volume_Å3_per_atom": 15.23, "magnetic_order": "none", "formation_energy_with_spin_orbit_eV_per_atom": -0.773, "band_gap_with_spin_orbit_eV": 0.0, "states_at_fermi_level_with_spin_orbit_per_eV_per_atom": 0.85, "dimensions_of_bonding": 3, "is_polar": false, "nearest_neighbours_Å": {"Hf–Ir": 2.78, "Ir–Ir": 2.78, "Sc–Ir": 2.78}, "neighbours": {"Sc": "12 Ir at 2.78 Å [cuboctahedron]", "Hf": "12 Ir (8 at 2.78 and 4 at 2.79 Å) [cuboctahedron]", "Ir1": "8 Ir at 2.78 Å and 4 Sc at 2.78 Å [cuboctahedron]", "Ir2": "8 Ir at 2.78 Å and 4 Hf at 2.79 Å [cuboctahedron]", "Ir3": "8 Ir at 2.78 Å and 4 Hf at 2.78 Å [cuboctahedron]", "Ir4": "2 Hf at 2.78 Å, 2 Sc at 2.78 Å and 8 Ir at 2.78 Å [cuboctahedron]"}, "shortest_distances_of_other_pairs_Å": {"Sc–Hf": 3.92, "Sc–Sc": 3.94, "Hf–Hf": 3.94}, "lowest_mixture_of_other_formulas": [{"formula": "HfIr3", "space_group": "Pm-3m", "share_of_atoms": 0.667, "formation_energy_eV_per_atom": -0.848, "structure_is_from": "the Materials Project"}, {"formula": "ScIr2", "space_group": "P6_3/mmc", "share_of_atoms": 0.2, "formation_energy_eV_per_atom": -0.848, "structure_is_from": "OQMD"}, {"formula": "ScIr7", "space_group": "Fm-3m", "share_of_atoms": 0.133, "formation_energy_eV_per_atom": -0.389, "structure_is_from": "Alexandria"}], "energy_above_that_mixture_meV_per_atom": 9}, "notes_on_the_results": {"notes": ["The ScIr₂ in the mixture lies 37 meV per atom below a measured form, which is in space group Fd-3m (COD 2310175).", "The relaxed crystal is itself among the listed phases, one built by analogy with a form of ScHf₂Pt₉.", "No lower state came from starting with parallel or opposed spins."]}, "run_times": {"relaxation_and_ground_state": ["The learned potential PET-MAD, first guess at the structure, which DFT may not use (12 atoms): 14 s on 4 vCPUs (AMD EPYC).", "r²SCAN single point, 18 runs (12 atoms): from 11 s (243 k-points, light settings) to 24 s (243 k-points, spin-polarised, light settings) on 4 vCPUs (AMD EPYC), summing to 6.0 min.", "r²SCAN single point, 4 runs (spin-polarised, light settings): from 11 s to 17 s (both of those: 12 atoms, 243 k-points) on 16 vCPUs (AMD EPYC), summing to 62 s.", "r²SCAN relaxation, 2 runs (12 atoms, 4 steps): 9 s (196 k-points) and 12 s (486 k-points) on 16 vCPUs (AMD EPYC).", "r²SCAN single point with band energies (12 atoms, 256 k-points, bands at 126 k-points): 14 s on 16 vCPUs (AMD EPYC).", "r²SCAN single point with density of states (12 atoms, 128 k-points, 1,024-point k-mesh for the density of states): 11 s on 16 vCPUs (AMD EPYC).", "r²SCAN+SOC single point with density of states (12 atoms, 128 k-points, 1,024-point k-mesh for the density of states): 32 s on 16 vCPUs (AMD EPYC).", "Together these used 62 vCPU-minutes."]}}